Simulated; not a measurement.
{"formula": "SrPb2UO8", "space_group": "Cmmm", "property": "relaxed structure and formation energy", "method": {"name": "r²SCAN", "program": "dft", "known_error": "On compounds of Pa to Cm in our tests, with or without rVV10, it missed over 50 measured formation enthalpies by 0.07 to 0.08 eV per atom and 147 volumes by 2.2% on average. Its competing phases and elements may have used any of our builds. Put on one zero, their energies agreed within 0.13 meV per atom in nine of ten, but about one magnetic run in fifty ended in another state."}, "notes": ["A learned potential took the relaxation's first steps, and DFT finished it. No distortion of lower symmetry was looked for, except any that an order of spins or orbitals brings, so the crystal may be unstable against one.", "The values with spin–orbit coupling rest on a further run, with no atom moved. All the others leave it out. With Pa to Cm we haven't tested the coupling's effect on the formation energy against measurement, and it can differ much between functionals and between programs.", "The hull is built from a list of measured and predicted phases of these elements, in the same method. Most of those were relaxed by a learned potential and then loosely by DFT, which in a few left the potential's cell as it was.", "In our tests the cohesive energies of Th to Cm missed by up to 1 eV per atom.", "Without spin–orbit coupling, which lowers free atoms of Tl, Pb, Bi and Po, the cohesive energy is too high.", "A label such as O1 counts that element's sites, in the structure's order.", "The formation energy is relative to fcc Sr (ferromagnetic in r²SCAN, unlike the real metal; the moments lower that metal by about 8 meV per Sr atom), fcc Pb, α-U and O₂ molecules.", "Our list of phases has no other structure of this formula, so none was compared.", "Uranium has no stable isotope, so this crystal is radioactive.", "Where empty 5f levels set the gap, that in r²SCAN can be far narrower than a hybrid functional's, and we haven't tested it against measurement.", "With spin–orbit coupling a gap in r²SCAN is usually too narrow, so it needn't be nearer the real one than the gap without."], "structure": {"cell": {"a": 7.231, "b": 7.432, "c": 6.866}, "sites": [["Sr", "2a", 0, 0, 0], ["Pb", "4l", 0, 0.5, 0.2504], ["U", "2d", 0, 0, 0.5], ["O", "4i", 0, 0.322, 0], ["O", "4j", 0, 0.3079, 0.5], ["O", "8o", 0.1926, 0, 0.2907]], "relaxed_in": "r²SCAN", "before_relaxation": {"source": "a calculated one from the Alexandria database", "space_group": "Cmmm", "cell": {"a": 7.329, "b": 7.525, "c": 6.939}, "sites": [["Sr", "2a", 0, 0, 0], ["Pb", "4l", 0, 0.5, 0.2509], ["U", "2d", 0, 0, 0.5], ["O", "4i", 0, 0.3212, 0], ["O", "4j", 0, 0.3063, 0.5], ["O", "8o", 0.1906, 0, 0.291]]}}, "values": {"formation_energy_eV_per_atom": -2.095, "energy_above_hull_meV_per_atom": 112, "cohesive_energy_eV_per_atom": 5.06, "band_gap_eV": 1.31, "gap_is_direct": true, "least_direct_gap_eV": 1.31, "density_g_per_cm3": 7.81, "volume_Å3_per_atom": 15.37, "magnetic_order": "none", "formation_energy_with_spin_orbit_eV_per_atom": -2.073, "band_gap_with_spin_orbit_eV": 1.2, "least_direct_gap_with_spin_orbit_eV": 1.29, "dimensions_of_bonding": 3, "is_polar": false, "nearest_neighbours_Å": {"U–O": 2.0, "Pb–O": 2.17, "Sr–O": 2.39}, "neighbours": {"Sr": "6 O (2 at 2.39 and 4 at 2.43 Å) [SrO₆ octahedron, angles 70 to 110°]", "Pb": "6 O (2 at 2.17, 2 at 2.23 and 2 at 2.24 Å) [PbO₆ octahedron, angles 75 to 103°]", "U": "6 O (4 at 2.00 and 2 at 2.29 Å) [UO₆ octahedron, uneven bonds]", "O1": "2 Pb at 2.17 Å (105° apart) and 1 Sr at 2.39 Å", "O2": "2 Pb at 2.23 Å and 1 U at 2.29 Å", "O3": "1 U at 2.00 Å, 1 Pb at 2.24 Å and 1 Sr at 2.43 Å"}, "shortest_distances_of_other_pairs_Å": {"Pb–Pb": 3.43, "Sr–U": 3.43}, "lowest_mixture_of_other_formulas": [{"formula": "PbO2", "space_group": "P4_2/mnm", "share_of_atoms": 0.5, "formation_energy_eV_per_atom": -0.964, "structure_is_from": "the Materials Project"}, {"formula": "SrUO4", "space_group": "R-3m", "share_of_atoms": 0.5, "formation_energy_eV_per_atom": -3.451, "structure_is_from": "the Materials Project"}], "energy_above_that_mixture_meV_per_atom": 112}, "notes_on_the_results": {"notes": ["Through its 6 O, Sr shares edges with 2 U, and corners with 8 Pb. Through its 6 O, Pb shares edges with 2 Pb, and corners with 4 Sr and 4 U. Through its 6 O, U shares edges with 2 Sr, and corners with 8 Pb.", "No moments survive from a start with parallel spins.", "The band gap is direct, at a point near k = (0.41, 0, 0). The valence bands are as high at Γ, to within 0.01 eV. Here k is in the reciprocal axes of the conventional cell."]}, "run_times": {"relaxation_and_ground_state": ["The learned potential PET-OMat, first guess at the structure, which DFT may not use (12 atoms): 9 s on 4 vCPUs (Intel Xeon).", "r²SCAN single point, 3 runs (12 atoms): from 16 s (32 k-points) to 25 s (200 k-points) on 4 vCPUs (Intel Xeon), summing to 60 s.", "r²SCAN relaxation (12 atoms, 60 k-points, 7 steps): 55 s on 4 vCPUs (Intel Xeon).", "r²SCAN single point with band energies, 2 runs (12 atoms, 60 k-points): 25 s (bands at 79 k-points) and 27 s (bands at 32 k-points) on 4 vCPUs (Intel Xeon).", "r²SCAN+SOC single point with band energies, 2 runs (12 atoms, 32 k-points): 8 s (bands at 14 k-points) and 15 s (with a search for the band edges over many further k-points) on 16 vCPUs (Intel Xeon).", "Together these used 18 vCPU-minutes."]}}